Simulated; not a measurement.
{"formula": "SrAl2S4", "space_group": "Fddd", "property": "Seebeck coefficient against doping and temperature", "of": {"carriers": "holes"}, "method": {"name": "Boltzmann equation at a constant relaxation time, on HSE06's bands with spin–orbit coupling, as our own script fitted them to its levels and r²SCAN's", "program": "The DFT code and BoltzTraP2 26.3.1", "known_error": "In our only tests with gaps over 1 eV in r²SCAN, on three oxides and TiCoSb, whose gaps reach 2.2 eV, it fell short of all 14 measured coefficients, typically by a third."}, "notes": ["BoltzTraP2 interpolated the bands from 98 k-points that symmetry leaves distinct, and misses further points near the edges by about 4 meV.", "Each mass is that of one parabolic band with as many holes and the same conductivity or Seebeck coefficient.", "The values without an axis are for grains of all orientations side by side.", "While one sign of carrier conducts, the coefficient depends on how the relaxation time changes with energy, and not on its length. The second set of values has scattering in proportion to the density of states, which in doped crystals missed measurements by more, nearly always falling short, and sometimes had the wrong sign.", "The highest power factor is sought among the dopings of 10¹⁷ to 10²¹ per cm³ that give the coefficient the carriers' own sign, and leave the Fermi level within 0.5 eV of the gap.", "Doping only moves the Fermi level in the static crystal's bands, which is crude at 10²¹ per cm³. Phonon drag and polarons are left out, and whether the crystal can be so doped or so heated isn't calculated.", "The remaining notes are on the crystal's structure and ground state.", "The gap in r²SCAN is typically 20 to 30% too narrow, by our tests."], "structure": {"origin_choice": 2, "cell": {"a": 12.174, "b": 20.55, "c": 21.04}, "sites": [["Sr", "8a", 0.125, 0.125, 0.125], ["Sr", "8b", 0.125, 0.125, 0.625], ["Sr", "16g", 0.125, 0.125, 0.3736], ["Al", "32h", 0.084, 0.303, 0.2499], ["Al", "32h", 0.1219, 0.2627, 0.7504], ["S", "32h", 0.0007, 0, 0.9189], ["S", "32h", 0.0009, 0.2503, 0.6693], ["S", "32h", 0.0097, 0.3459, 0.4992], ["S", "32h", 0.014, 0.0747, 0.7507]], "relaxed_in": "r²SCAN", "starting_structure": "a calculated one from the Materials Project"}, "values": {"net_doping_per_cm3": [1e+18, 1e+19, 1e+20, 1e+21], "seebeck_coefficient_microvolt_per_K": {"300 K": [609, 411, 223, 63], "600 K": [690, 492, 295, 104], "900 K": [730, 532, 334, 139]}, "seebeck_coefficient_with_scattering_by_density_of_states_microvolt_per_K": {"300 K": [529, 333, 152, 29], "600 K": [631, 433, 238, 60], "900 K": [682, 484, 287, 95]}, "seebeck_coefficient_by_axis_microvolt_per_K": {"a": {"300 K": [633, 436, 246, 67], "600 K": [704, 505, 308, 111], "900 K": [742, 544, 346, 150]}, "b": {"300 K": [633, 436, 253, 85], "600 K": [720, 522, 325, 131], "900 K": [754, 556, 358, 160]}, "c": {"300 K": [594, 397, 207, 50], "600 K": [672, 474, 277, 86], "900 K": [713, 514, 316, 120]}}, "conductivity_over_relaxation_time_1e18_per_ohm_m_s": {"300 K": [0.023, 0.23, 2.2, 16], "600 K": [0.016, 0.16, 1.5, 12], "900 K": [0.011, 0.11, 1.1, 8.4]}, "conductivity_over_relaxation_time_by_axis_1e18_per_ohm_m_s": {"a": {"300 K": [0.014, 0.14, 1.4, 13], "600 K": [0.012, 0.12, 1.1, 9.3], "900 K": [0.0083, 0.083, 0.82, 6.8]}, "b": {"300 K": [0.011, 0.11, 1.1, 12], "600 K": [0.01, 0.1, 1.0, 9.0], "900 K": [0.0078, 0.078, 0.77, 6.7]}, "c": {"300 K": [0.043, 0.43, 4.0, 24], "600 K": [0.026, 0.26, 2.5, 17], "900 K": [0.016, 0.16, 1.6, 12]}}, "fermi_level_below_the_valence_band_top_eV": {"300 K": [-0.12, -0.06, 0.01, 0.12], "600 K": [-0.3, -0.18, -0.06, 0.09], "900 K": [-0.51, -0.34, -0.15, 0.05]}, "conductivity_mass_in_electron_masses": {"300 K": [1.2, 1.2, 1.3, 1.8], "600 K": [1.8, 1.8, 1.8, 2.4], "900 K": [2.6, 2.6, 2.7, 3.4]}, "seebeck_mass_in_electron_masses": {"300 K": [2.4, 2.5, 2.5, 2.1], "600 K": [2.3, 2.3, 2.3, 1.9], "900 K": [2.1, 2.1, 2.1, 1.8]}, "highest_power_factor_over_relaxation_time_1e10_W_per_m_K2_s": {"300 K": 13, "600 K": 18, "900 K": 18}, "doping_at_that_power_factor_per_cm3": {"300 K": 3e+20, "600 K": 4e+20, "900 K": 5e+20}, "seebeck_coefficient_at_that_power_factor_microvolt_per_K": {"300 K": 151, "600 K": 186, "900 K": 193}, "gap_of_these_bands_eV": 4.8}, "ground_state": {"method": "r²SCAN", "program": "dft", "energy_above_hull_meV_per_atom": 0, "magnetic_order": "none"}, "notes_on_the_results": {"notes": ["The bands are r²SCAN's, corrected by a fit to HSE06's own levels at 45 k-points. Near the edges the fit misses a point that is left out of it by about 9 meV, on average.", "The bands have a gap of 4.80 eV, against a gap of 4.16 eV in r²SCAN with spin–orbit coupling.", "Within 0.3 eV of their top, the valence bands have maxima at the zone-boundary point k = (0, 1, 0) (one valley, shared by 2 bands), at Γ (one valley, 0.06 eV lower), at Γ (one valley, 0.14 eV lower), at Γ (one valley, 0.18 eV lower) and further off at other points. Here k is in the reciprocal axes of the conventional cell. Near the conduction band's bottom the fit misses one of HSE06's own levels by 26 meV. Valleys with a barrier of under 15 meV between them count as one."]}, "run_times": {"this_property": ["r²SCAN+SOC single point with band energies, 6 runs (56 atoms, 2×2×2 k-mesh): from 74 s (bands at 3 k-points) to 6.4 min (bands at 39 k-points) on 16 vCPUs (Intel Xeon), summing to 23 min.", "Gaussian-process model of a hybrid's correction to the bands, 4 runs: 1 to 3 s each on 4 vCPUs (AMD EPYC), summing to 8 s.", "HSE06+SOC single point with band energies, 7 runs (56 atoms, 4 k-points, bands at 6 k-points, light settings): 15 to 32 min each on 8 vCPUs (Intel Xeon), summing to 2.8 h.", "BoltzTraP2, band interpolation and Boltzmann transport (56 atoms, 55 bands, 98 irreducible k-points): 5 s on 4 vCPUs (AMD EPYC).", "BoltzTraP2, band interpolation and search for valleys (56 atoms, 55 bands, 98 irreducible k-points): 2 s on 4 vCPUs (AMD EPYC).", "Together these used 28 vCPU-hours."]}}